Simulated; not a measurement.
{"formula": "BeSnSb2", "space_group": "I-42d", "property": "relaxed structure and formation energy", "method": {"name": "r²SCAN+rVV10", "program": "dft", "known_error": "On compounds with a large volume per atom in our tests, it missed measured formation enthalpies by 0.06 eV per atom and volumes by 1.7% on average."}, "notes": ["A learned potential took the relaxation's first steps, and DFT finished it. No distortion of lower symmetry was looked for, except any that an order of spins or orbitals brings, so the crystal may be unstable against one.", "The values with spin–orbit coupling rest on a further run, with no atom moved. All the others leave it out.", "The hull is built from a list of measured and predicted phases of these elements, in the same method. Most of those were relaxed by a learned potential and then loosely by DFT, which in a few left the potential's cell as it was.", "The formation energy is relative to hcp Be, grey Sn and rhombohedral Sb.", "Our list of phases has no other structure of this formula, so none was compared.", "With spin–orbit coupling a gap in r²SCAN+rVV10 is usually too narrow, so it needn't be nearer the real one than the gap without."], "caution": "Some of these results are doubtful; see the notes after them.", "values": {"formation_energy_eV_per_atom": -0.025, "energy_above_hull_meV_per_atom": 0, "cohesive_energy_eV_per_atom": 3.26, "band_gap_eV": 0.23, "gap_is_direct": false, "least_direct_gap_eV": 0.45, "density_g_per_cm3": 5.54, "volume_Å3_per_atom": 27.81, "magnetic_order": "none", "formation_energy_with_spin_orbit_eV_per_atom": -0.024, "band_gap_with_spin_orbit_eV": 0.0, "dimensions_of_bonding": 3, "is_polar": false, "nearest_neighbours_Å": {"Be–Sb": 2.46, "Sn–Sb": 2.82}, "neighbours": {"Be": "4 Sb at 2.46 Å [tetrahedron, angles 104 to 112°]", "Sn": "4 Sb at 2.82 Å [tetrahedron, angles 107 to 115°]", "Sb": "2 Be at 2.46 Å (122° apart) and 2 Sn at 2.82 Å"}, "shortest_distances_of_other_pairs_Å": {"Sb–Sb": 3.86}, "lowest_mixture_of_other_formulas": [{"formula": "SnSb", "space_group": "C2/m", "share_of_atoms": 0.5, "formation_energy_eV_per_atom": -0.014, "structure_is_by_analogy": true}, {"formula": "Be", "share_of_atoms": 0.25}, {"formula": "Sb", "share_of_atoms": 0.25}], "energy_above_that_mixture_meV_per_atom": -17}, "structure": {"cell": {"a": 6.052, "c": 12.144}, "sites": [["Be", "4a", 0, 0, 0], ["Sn", "4b", 0, 0, 0.5], ["Sb", "8d", 0.1979, 0.25, 0.125]], "relaxed_in": "r²SCAN+rVV10", "before_relaxation": {"source": "a calculated one, made by putting other elements into a structure from the Materials Project or the Crystallography Open Database and relaxing it with the learned potential PET-OMat", "space_group": "I-42d", "cell": {"a": 6.108, "c": 12.312}, "sites": [["Be", "4a", 0, 0, 0], ["Sn", "4b", 0, 0, 0.5], ["Sb", "8d", 0.1948, 0.25, 0.125]]}}, "notes_on_the_results": {"notes": ["With a gap as narrow as this crystal's, r²SCAN+rVV10 can put the wrong valley lowest, as it does in Ge.", "The relaxed crystal is itself among the listed phases, one built by analogy with a form of ZnSnSb₂.", "No moments survive from a start with parallel spins.", "The band gap is indirect, from Γ to a point near k = (0, 0, 0.78). The least direct gap lies at Γ. Here k is in the reciprocal axes of the conventional cell.", "With spin–orbit coupling any gap is at most 0.04 eV.", "In r²SCAN+rVV10, a gap as narrow as this crystal's is often half the real one, or less."]}, "run_times": {"relaxation_and_ground_state": ["r²SCAN+rVV10 single point, 5 runs (8 atoms): from 8 s (75 k-points, light settings) to 92 s (75 k-points, spin-polarised) on 4 vCPUs, summing to 2.5 min.", "r²SCAN+rVV10 relaxation (8 atoms, 75 k-points, 5 steps): 65 s on 4 vCPUs (AMD EPYC).", "r²SCAN+rVV10 single point with band energies, 3 runs (8 atoms, 5×5×5 k-mesh): from 23 s (bands at 6 k-points) to 35 s (bands at 9 k-points) on 4 vCPUs, summing to 86 s.", "r²SCAN+rVV10+SOC single point with band energies (8 atoms, 75 k-points, bands at 10 k-points): 28 s on 16 vCPUs (AMD EPYC).", "Together these used 27 vCPU-minutes."]}}